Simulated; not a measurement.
{"material": "amorphous InGaZnO₄", "defect": "interstitial Ni", "method": "These results are calculated by density functional theory, in the hybrid HSE06 unless a key names another functional. The film is modelled by 6 periodic cells, with no surface, which were chosen from 8 for a low energy and a wide gap. First the learned potential PET-MAD-S 1.6 quenched them from the melt at about 60 K/ps, with springs to keep hot anions from pairing. r²SCAN then aged each by keeping whichever of over 100 local disturbances lowered it, and r²SCAN+rVV10 relaxed it to zero stress. Plain r²SCAN then relaxed its atoms once more. Each site is a random hollow of a cell. The film only relaxes about the defect, and isn't melted or annealed with it, so an impurity that was there during growth may be bonded otherwise. The search can move the defect by a bond or more, and to another place at each charge. Our plane-wave PAW DFT code relaxed each charge at fixed volume and spin, first in r²SCAN (500 eV) from distorted starts and from the neighbouring charges' structures, and then in HSE06 (450 eV) from the best of those, at the k-point (¼, ¼, ¼), with Γ too for the band edges. Spin–orbit coupling and zero-point motion are left out. Charged cells have Kumagai and Oba's correction, and vertical levels that of Gake et al., both in our own code, with the film's dielectric constants from perturbation theory in r²SCAN, at Γ in one to three of its cells.", "known_error": "In our tests, mostly on vacancies, H and main-group guests in oxides and nitrides, a site's thermodynamic level in HSE06 moved by 0.05 eV in VASP at the same structures (root mean square), by 0.2 in a cell four times as large, and by 0.2 with 60% more starts, which moved a mean of six sites by 0.1. Most hardly moved, and a few by 1 eV or more. Those starts moved HSE06's vertical levels by 0.4 eV, and formation energies in both HSE06 and r²SCAN by 0.2, apart from two sites in Si₃N₄. Where we compared them, HSE06's gaps of such cells lay from about 1.5 eV under measured ones (SiO₂ and AlN) to about 1 over (Nb₂O₅), so whether a level near an edge is in a real film's gap isn't settled.", "check_against_measurements": "In HSE06, eleven vertical levels in amorphous oxides were 0.9 eV from measured absorption, photoemission and detrapping energies (root mean square), which misses our bar of 0.6, though an absorption also has the attraction that these leave out. The error in a change was 1.2 eV, against 2.1 for predicting none. HSE06's thermodynamic levels in two silicate glasses failed against redox potentials in melts: under 80% of pairs were in order, and changes were worse than predicting none. A melt compensates each charge and these cells don't, and the errors follow the defect's charge, by about 1 eV for each unit.", "definitions": "A level is the Fermi level at which two relaxed charges are equal in energy, whatever barrier lies between them. A vertical level keeps the atoms of its first charge, and has no attraction between electron and hole. Each method's edges are its own highest filled and lowest empty levels of the same cell with nothing added. They can be tail states, and they and the film's own traps can lie on the miscoordinated atoms that a fast quench leaves. U is the level at which a charge gains an electron less that at which it loses one. It is given only at sites where every carrier is on or beside the defect, and the spin on the Ni changes in both steps with no bond between anions made or broken, so its mean needn't be the difference of the mean levels. A carrier counts as spread if under about half of it lies in a sphere of 15 atoms' volume. So small a cell can't hold a shallow, hydrogen-like state. A state with no unpaired electron is spin-restricted. Each method has its own state of each charge, which is the lowest that it found, except that one with a spread carrier has to be 0.7 eV lower to count, and one with a carrier trapped elsewhere 0.5 eV. Charges that weren't tried can be lower, as the film itself can trap further carriers. A bond is any contact within 0.45 Å of the covalent radii's sum that no third atom bridges at over 80°. Formation energies have the Fermi level at the method's own valence edge, and exchange atoms with fcc Ni. They leave out what the glass itself gained, where undoing the defect shows a gain. If the Ni held all the change, its formal valence would be the charge. An atom's spin or share is that in its Voronoi cell.", "charges_tried": ["+3", "+2", "+1", "0"], "charges_left_out_as_too_large_for_the_cell": ["+4"], "site": "4 of 6", "place_angstrom": [4.61, 1.4, 4.97], "the_host_cells_atoms_by_number_of_bonds_in_r2scan": {"Ga": {"4": 9, "5": 5, "6": 1}, "In": {"5": 5, "6": 10}, "O": {"3": 24, "4": 36}, "Zn": {"4": 11, "5": 4}}, "structure_before_relaxing_made_from_the_r2scan_host": {"lattice_angstrom": [[10.903, -0.011, -0.027], [-0.012, 10.698, -0.102], [-0.027, -0.1, 10.955]], "positions_angstrom": {"Ga1": [5.69, 5.49, 4.15], "Ga2": [9.83, 1.01, 4.79], "Ga3": [9.52, 4.23, 11.1], "Ga4": [4.11, -0.54, 3.29], "Ga5": [3.78, 9.61, 0.17], "Ga6": [2.34, 6.7, 9.95], "Ga7": [9.78, 8.36, 5.24], "Ga8": [8.16, 7.44, -0.08], "Ga9": [10.02, 4.22, 5.88], "Ga10": [1.46, 1.82, 6.13], "Ga11": [1.55, 4.39, 7.52], "Ga12": [-0.01, 6.71, 0.47], "Ga13": [7.14, 2.9, 5.71], "Ga14": [5.01, 8.21, 5.47], "Ga15": [5.27, 1.11, 8.09], "In16": [8.59, 1.51, 8.51], "In17": [2.72, 9.09, 8.07], "In18": [6.26, 4.55, 12.26], "In19": [7.21, 10.22, 10.59], "In20": [3.75, 6.66, 1.92], "In21": [1.58, 0.93, 1.96], "In22": [7.14, 10.53, 5.3], "In23": [9.68, 1.56, 0.81], "In24": [7.26, 4.57, 8.95], "In25": [11.16, 9.44, 10.3], "In26": [0.88, 8.36, 2.6], "In27": [9.12, 5.59, 3.28], "In28": [4.13, 5.8, 7.1], "In29": [4.2, 4.17, -1.23], "In30": [3.87, 2.98, 3.33], "O31": [9.85, 7.59, 10.16], "O32": [3.21, 2.49, 10.66], "O33": [10.76, 5.06, 7.33], "O34": [8.02, 0.63, 1.49], "O35": [9.54, 3.87, 1.92], "O36": [7.96, 1.67, 4.49], "O37": [6.08, 3.6, 10.45], "O38": [9.01, 0.54, 6.68], "O39": [3.69, 0.23, 8.37], "O40": [5.23, 7.38, 3.78], "O41": [9.3, 10.7, 9.89], "O42": [10.69, 9.85, 1.39], "O43": [1.63, 2.57, 7.81], "O44": [3.7, 7.79, 6.78], "O45": [4.45, 4.93, 2.85], "O46": [3.91, 9.66, 4.97], "O47": [2.21, 10.51, 0.02], "O48": [7.72, 8.63, 1.25], "O49": [5.56, 3.63, 4.93], "O50": [2.52, 4.99, 6.0], "O51": [9.61, 8.48, 7.1], "O52": [2.04, 9.99, 3.12], "O53": [8.32, 4.37, 5.25], "O54": [5.74, 2.71, 2.07], "O55": [2.07, 6.73, 3.03], "O56": [0.3, 5.04, -0.19], "O57": [-0.04, 4.95, 4.36], "O58": [3.71, 8.11, 9.82], "O59": [3.05, 5.4, 11.16], "O60": [10.59, 1.43, 3.07], "O61": [8.25, 6.23, 7.98], "O62": [0.65, 8.06, 4.85], "O63": [8.11, 5.48, 10.88], "O64": [6.79, 0.59, 8.94], "O65": [1.24, 7.59, 8.7], "O66": [5.65, 6.68, 0.85], "O67": [0.68, 2.01, 0.3], "O68": [3.73, 1.06, 2.41], "O69": [1.96, 3.17, 2.44], "O70": [5.79, 6.15, 5.9], "O71": [6.55, 8.85, 6.33], "O72": [7.79, 3.18, 7.49], "O73": [5.41, 5.67, 8.77], "O74": [10.7, 2.55, 5.58], "O75": [2.7, 5.26, 8.66], "O76": [1.02, 10.36, 8.58], "O77": [4.71, 2.93, 8.02], "O78": [8.9, 2.84, 10.13], "O79": [7.13, 5.43, 2.98], "O80": [0.73, 0.15, 5.84], "O81": [7.06, 8.27, 9.62], "O82": [9.15, 9.87, 4.26], "O83": [2.93, 2.13, 5.09], "O84": [6.08, 10.27, 3.39], "O85": [8.66, 7.05, 4.75], "O86": [10.09, 7.01, 2.05], "O87": [5.94, 1.32, 6.31], "O88": [4.17, 8.82, 1.79], "O89": [1.47, 7.77, 0.44], "O90": [5.23, 10.69, 0.02], "Zn91": [7.69, 8.19, 7.76], "Zn92": [10.29, 6.86, 8.16], "Zn93": [1.55, 6.1, 4.72], "Zn94": [0.2, 3.35, 3.21], "Zn95": [1.78, 3.77, 0.58], "Zn96": [10.51, 10.23, 7.29], "Zn97": [5.43, 7.18, 9.97], "Zn98": [4.33, 2.7, 6.2], "Zn99": [8.96, 9.74, 2.29], "Zn100": [1.98, 9.57, 5.04], "Zn101": [7.74, 6.07, 6.13], "Zn102": [6.83, 1.35, 2.84], "Zn103": [2.18, 1.23, 9.48], "Zn104": [4.72, 1.74, 0.7], "Zn105": [6.16, 8.3, 2.34], "Ni106": [4.61, 1.4, 4.97]}}, "gap_in_hse06_ev": 2.78, "gap_in_r2scan_ev": 1.63, "levels": [{"charges": "+3/+2", "above_valence_edge_in_hse06_ev": 0.66, "below_conduction_edge_in_hse06_ev": 2.13, "above_valence_edge_in_r2scan_ev": 0.33}, {"charges": "+2/+1", "above_valence_edge_in_hse06_ev": 2.88, "below_conduction_edge_in_hse06_ev": -0.09, "above_valence_edge_in_r2scan_ev": 1.77, "notes_on_hse06": ["Here it lies above the conduction edge, so charge +1 is at best metastable."]}, {"charges": "+1/0", "above_valence_edge_in_hse06_ev": 2.9, "below_conduction_edge_in_hse06_ev": -0.12, "above_valence_edge_in_r2scan_ev": 1.84, "notes_on_hse06": ["Here it lies above the conduction edge, so charge 0 is at best metastable."]}], "vertical_levels": [{"from_charge": "+3", "to_charge": "+2", "above_valence_edge_in_hse06_ev": 2.03, "below_conduction_edge_in_hse06_ev": 0.76}, {"from_charge": "+2", "to_charge": "+3", "above_valence_edge_in_hse06_ev": -0.62, "below_conduction_edge_in_hse06_ev": 3.41, "notes_on_hse06": ["Here it lies within the valence band."]}, {"from_charge": "+1", "to_charge": "+2", "above_valence_edge_in_hse06_ev": 0.97, "below_conduction_edge_in_hse06_ev": 1.82}, {"from_charge": "0", "to_charge": "+1", "above_valence_edge_in_hse06_ev": 1.77, "below_conduction_edge_in_hse06_ev": 1.02}], "u_by_charge_in_hse06_ev": {"+2": 2.22, "+1": 0.02}, "states_in_hse06": [{"charge": "+3", "unpaired_electrons": 1, "carriers": "on or beside the defect", "lowest_of_the_charges_tried_at_fermi_levels": "below 0.66 eV", "formation_energy_in_r2scan_ev": -3.06, "correction_included_in_hse06_ev": 1.76, "bonds_of_the_added_Ni": "O at 1.82, O at 1.84, O at 1.89, O at 1.92, O at 2.13 Å", "atoms_with_most_spin": [{"atom": "Ni106", "spin": 0.97}], "other_minima": [{"uncorrected_energy_over_this_in_hse06_ev": 0.18, "unpaired_electrons": 3}], "unpaired_electrons_tried_in_either_method": [1, 3], "starts": {"HSE06": 2, "r²SCAN": 23}, "largest_force_ev_per_angstrom": 0.023, "relaxed_positions_of_atoms_that_moved_over_0.15_angstrom": {"Ga2": [9.98, 1.02, 4.75], "Ga4": [4.01, -0.63, 3.15], "Ga10": [1.58, 1.75, 6.17], "Ga15": [5.32, 1.27, 8.16], "In22": [7.45, 10.57, 5.5], "In23": [9.65, 1.36, 0.83], "In28": [4.13, 5.94, 7.2], "O34": [7.91, 0.52, 1.58], "O38": [9.12, 0.63, 6.78], "O39": [3.98, 0.13, 7.45], "O46": [3.8, 9.58, 4.9], "O50": [2.7, 4.8, 6.04], "O55": [2.18, 6.82, 3.1], "O74": [10.9, 2.56, 5.48], "O78": [8.88, 2.71, 10.29], "O83": [3.23, 1.85, 5.22], "O84": [5.66, 10.83, 3.98], "O90": [5.12, 10.75, -0.23], "Zn93": [1.64, 5.97, 4.67], "Zn98": [4.18, 3.23, 6.24], "Zn100": [1.84, 9.47, 4.96], "Zn102": [6.88, 1.44, 2.98], "Zn103": [1.77, 1.42, 9.69], "Zn105": [6.48, 7.6, 2.34], "Ni106": [4.66, 0.34, 5.67]}}, {"charge": "+2", "unpaired_electrons": 2, "carriers": "on or beside the defect", "lowest_of_the_charges_tried_at_fermi_levels": "above 0.66 eV", "formation_energy_in_r2scan_ev": -2.73, "correction_included_in_hse06_ev": 0.9, "bonds_of_the_added_Ni": "O at 1.93, O at 1.97, O at 2.06, O at 2.07, O at 2.20 Å", "atoms_with_most_spin": [{"atom": "Ni106", "spin": 1.73}], "other_minima": [{"uncorrected_energy_over_this_in_hse06_ev": 0.13, "unpaired_electrons": 2}], "unpaired_electrons_tried_in_either_method": [0, 2], "starts": {"HSE06": 2, "r²SCAN": 18}, "largest_force_ev_per_angstrom": 0.011, "relaxed_positions_of_atoms_that_moved_over_0.15_angstrom": {"Ga4": [4.09, -0.64, 3.17], "Ga15": [5.31, 1.3, 8.14], "In22": [7.35, 10.57, 5.41], "In23": [9.68, 1.35, 0.79], "In28": [4.12, 5.97, 7.21], "O39": [3.9, 0.19, 7.62], "O46": [3.8, 9.51, 4.86], "O50": [2.68, 4.85, 6.04], "O78": [8.92, 2.7, 10.27], "O83": [3.15, 1.94, 5.22], "O84": [5.79, 10.72, 3.83], "O87": [6.1, 1.38, 6.39], "O90": [5.15, 10.71, -0.13], "Zn98": [4.15, 3.28, 6.23], "Zn100": [1.87, 9.47, 4.96], "Zn103": [1.8, 1.41, 9.68], "Zn105": [6.47, 7.61, 2.35], "Ni106": [4.52, 0.46, 5.67]}}, {"charge": "+1", "unpaired_electrons": 1, "carriers": "on or beside the defect", "formation_energy_in_r2scan_ev": -0.96, "correction_included_in_hse06_ev": 0.35, "bonds_of_the_added_Ni": "O at 1.88, O at 1.92, O at 2.09 Å", "atoms_with_most_spin": [{"atom": "Ni106", "spin": 1.15}], "other_minima": [{"uncorrected_energy_over_this_in_hse06_ev": 0.16, "unpaired_electrons": 3, "carriers": "some away from the defect"}], "unpaired_electrons_tried_in_either_method": [1, 3], "starts": {"HSE06": 2, "r²SCAN": 23}, "largest_force_ev_per_angstrom": 0.029, "relaxed_positions_of_atoms_that_moved_over_0.15_angstrom": {"Ga15": [5.38, 1.33, 8.11], "O39": [3.85, 0.25, 8.23], "O50": [2.63, 4.85, 6.04], "O64": [6.79, 0.75, 9.05], "O80": [0.58, 0.15, 5.79], "O83": [2.98, 1.9, 5.24], "Zn98": [4.09, 3.15, 6.22], "Zn103": [1.93, 1.34, 9.66], "Ni106": [3.69, 0.28, 6.36]}}, {"charge": "0", "unpaired_electrons": 0, "carriers": "on or beside the defect", "formation_energy_in_r2scan_ev": 0.88, "bonds_of_the_added_Ni": "O at 1.85, O at 1.85, O at 2.08, In at 2.44, Zn at 2.51 Å", "shortest_new_or_shortened_unbridged_contacts_between_the_films_cations": ["In17–Zn100 at 2.85 Å"], "other_minima": [{"uncorrected_energy_over_this_in_hse06_ev": 0.05, "unpaired_electrons": 0}, {"uncorrected_energy_over_this_in_hse06_ev": 0.15, "unpaired_electrons": 2}], "unpaired_electrons_tried_in_either_method": [0, 2], "starts": {"HSE06": 3, "r²SCAN": 17}, "largest_force_ev_per_angstrom": 0.034, "relaxed_positions_of_atoms_that_moved_over_0.15_angstrom": {"Ga13": [7.25, 3.06, 5.64], "Ga14": [5.08, 8.01, 5.49], "Ga15": [5.28, 1.34, 8.29], "In17": [2.54, 8.87, 7.89], "In23": [9.6, 1.73, 0.86], "In25": [11.09, 9.56, 10.4], "In28": [4.23, 5.56, 7.08], "O39": [3.69, 0.41, 8.4], "O41": [9.24, 10.8, 9.99], "O44": [3.76, 7.5, 6.69], "O46": [4.02, 9.55, 4.97], "O64": [6.77, 0.81, 9.12], "O70": [5.88, 5.99, 5.87], "O72": [7.61, 3.13, 7.46], "O77": [4.7, 3.12, 7.93], "O78": [8.91, 2.99, 10.02], "O79": [7.19, 5.25, 2.96], "O80": [0.53, 0.21, 5.78], "O87": [5.54, 0.93, 6.44], "Zn98": [4.36, 2.57, 6.13], "Zn100": [1.91, 9.57, 5.2], "Ni106": [3.82, -0.22, 6.67]}}]}